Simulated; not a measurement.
{"formula": "Sc2Ni3Ga9", "space_group": "C2/c", "property": "plasma frequency and Fermi velocity", "method": {"name": "r²SCAN", "program": "The DFT code and BoltzTraP2 26.3.1", "known_error": "In our tests on 28 metals, its plasma frequencies missed the measured ones by 13% in the median and were mostly too high, most of all in the magnets Fe and FeSn, at 1.7 and 2.6 times the measured."}, "notes": ["BoltzTraP2 interpolated the bands from 2769 irreducible k-points. The sums over the Fermi surface are at 300 K, without spin–orbit coupling. The plasma frequency is Drude's, unscreened. All electrons are taken to have one mean free path λ, which isn't calculated. Correlations that make electrons heavier are left out."], "structure": {"cell": {"a": 12.547, "b": 7.234, "c": 10.088, "beta": 114.65}, "sites": [["Sc", "8f", 0.1672, 0.0837, 0.2517], ["Ni", "4c", 0.25, 0.25, 0], ["Ni", "8f", 0.0846, 0.2475, 0.5006], ["Ga", "4e", 0, 0.3661, 0.25], ["Ga", "8f", 0.0598, 0.0791, 0.9291], ["Ga", "8f", 0.1078, 0.4143, 0.0678], ["Ga", "8f", 0.1084, 0.3072, 0.7495], ["Ga", "8f", 0.2275, 0.4153, 0.4264]], "relaxed_in": "r²SCAN", "starting_structure": "a calculated one from the Alexandria database"}, "values": {"plasma_frequency_eV": 2.19, "rms_fermi_velocity_1e5_m_per_s": 2.33, "resistivity_times_mean_free_path_1e-16_ohm_m2": 26.3, "lowest_plasma_frequency_eV": 2.08, "highest_plasma_frequency_eV": 2.28, "resistivity_times_mean_free_path_along_best_axis_1e-16_ohm_m2": 23.6, "resistivity_times_mean_free_path_along_worst_axis_1e-16_ohm_m2": 28.6}, "ground_state": {"method": "r²SCAN", "program": "dft", "energy_above_hull_meV_per_atom": 38, "magnetic_order": "none"}, "notes_on_the_results": {"notes": ["The plasma frequency is 2.28 eV along b, 2.20 at 17° from [101] and 2.08 at 3° from [10−1], with a root mean square of 2.19. On their own k-mesh, these sums have 0.50 states per eV and atom at the Fermi level.", "The resistivity times λ is 23.6 × 10⁻¹⁶ Ω m² along b, 27.4 at 13° from [101] and 28.6 along [10−1], with a harmonic mean of 26.3."]}, "run_times": {"this_property": ["r²SCAN single point with band energies, 13 runs (28 atoms, 128 k-points): from 31 s (bands at 58 k-points) to 3.6 min (bands at 320 k-points) on 16 vCPUs (Intel Xeon), summing to 25 min.", "BoltzTraP2, band interpolation and Boltzmann transport, 5 runs (28 atoms): from 3 s (10 bands, 140 irreducible k-points) to 47 s (10 bands, 2,769 irreducible k-points) on 4 vCPUs (AMD EPYC), summing to 69 s.", "Together these used 6.7 vCPU-hours."]}}